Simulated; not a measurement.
{"material": "amorphous SiO₂/largely crystalline HfO₂ with an oxide layer of 75% Mo and 25% La", "family": "dipole layers between amorphous silica and largely crystalline hafnia", "design": {"dopant": "Mo", "codopant": "La", "share": 25}, "added_cations_1e14_per_cm2": {"La": 1.81, "Mo": 5.44}, "method": "Learned potentials made this structure. NEP89 quenched the two films, and PET-MAD relaxed them, and then, with every mass set to 25 u, melted the middle of the stack at 5000 K, held it at 3200 K for 4.5 ps, cooled it to 1400 K in 9 ps and then to 100 K, and relaxed it. r²SCAN at 500 eV (PAW, Γ point, dipole correction) then relaxed it for up to 12 steps, towards 0.12 eV/Å. Atoms tagged 0 stayed where the potentials put them, and those tagged 2 moved as one body. The undoped stacks' and crystalline oxides' values were calculated beforehand in the DFT code, with the same PAW files. A threshold shift is the vacuum step of a blank, which is the same stack with a layer of HfO₂, less this stack's.", "check_against_measurements": "This method missed its check: for six elements, differences between mean shifts were 0.32 V off, where 0.25 was allowed and predicting no change gives 0.44. That supports a large change's direction, and not its size. The other quantities are unchecked. No measured shift was compared for Mo.", "limits": "There is no silicon channel, gate metal or fixed charge, and the layer was put at the interface by hand. The potentials have no explicit long-range electrostatics. PET-MAD's energies favour large dipoles more than r²SCAN's do, so it probably exaggerates differences between layers. The slab's free faces can set its gap. The melt's height is fixed by an assumed volume for each oxide, which the added thickness mostly repeats.", "note": "This is one small glass. Its step scatters from glass to glass by 0.6 to 1.2 V, depending on the layer, so only the mean of many is a prediction. A state's shares are as the DFT code divides it among the atoms, and another division would give other shares.", "zero_of_the_shifts": "The blank only adds HfO₂ to HfO₂, which should shift nothing, yet its vacuum step lies 0.26 ± 0.05 V from that of the stack with no layer, for an unknown cause. So the zero of these shifts is unsure by about that much, and those from the blank were mostly more negative than the measured ones.", "threshold_shift_of_all_cells_V": {"mean": -0.326, "standard_error": 0.084, "cells": 125, "mean_from_the_stack_with_no_layer": -0.053}, "r2SCAN": {"vacuum_step_hafnia_less_silica_eV": -0.656, "slab_gap_eV": 2.516, "highest_filled_state_shares": {"O": 0.95, "Si": 0.0, "Hf": 0.04, "Mo": 0.0, "La": 0.0}, "lowest_empty_state_shares": {"O": 0.38, "Si": 0.0, "Hf": 0.04, "Mo": 0.57, "La": 0.01}, "threshold_shift_V": 0.202, "largest_force_left_eV_per_angstrom": 0.095, "dopants": {"La": {"effective_coordination_number": 4.69, "oxygen_bond_angstrom": 2.365, "share_of_its_oxygens_on_Si": 0.27, "share_of_its_oxygens_on_Hf": 0.73}, "Mo": {"effective_coordination_number": 3.89, "oxygen_bond_angstrom": 1.776, "share_of_its_oxygens_on_Si": 0.04, "share_of_its_oxygens_on_Hf": 0.57}}, "Si_O_Si_bridges": 43, "oxygens_on_one_Si": 10, "O_O_bonds": 0}, "structure_from_the_learned_potentials": {"cell_angstrom": [10.5, 10.5, 31.0], "elements": "O O Si Si Si O O O Si O O Si O O Si O Si O Si Si O O O O O Si O Si O O O O Si O Si Si O O Si O O O O Si O O O O O O Si O O Si O O O O O O Si O Si O Si Si O O O Si Si O O O O O O O Hf O O Hf O Hf O Hf Hf O Hf O Hf Hf O O Hf O O O Hf O O O O O O Hf O O Hf O O Hf O O Hf O Hf O Hf O Hf Hf Hf O Hf O Hf O O O Hf O O O O O O O O O Hf O O Hf Mo O O O Mo O O La O O O O Mo O O O O Mo O Mo O O Mo O O La O O O", "tags": "11100011100110011011101000011110000000100010011110101111001111101011100022111121112122111221121122212221122111211111211112212211121212112211111211111111111111111111111111111", "positions_angstrom": [[5.232, 9.343, 10.874], [0.374, 10.09, 12.989], [0.51, 6.233, 11.051], [5.177, 0.056, 7.047], [10.236, 8.836, 7.433], [8.065, 0.122, 8.746], [4.803, 2.94, 13.132], [1.823, 10.424, 10.772], [8.016, 1.995, 11.04], [1.141, 4.42, 7.826], [4.697, 5.555, 5.866], [2.723, 7.554, 12.776], [9.18, 3.124, 10.574], [2.021, 5.082, 5.462], [1.091, 3.98, 6.26], [9.486, 6.628, 11.432], [1.834, 10.339, 12.417], [6.965, 6.523, 7.01], [9.045, 10.018, 9.886], [4.848, 5.151, 9.632], [0.939, 6.266, 9.492], [5.476, 10.496, 8.61], [7.982, 6.787, 9.368], [4.266, 1.364, 6.648], [8.49, 2.088, 7.017], [3.159, 6.142, 5.992], [2.283, 10.496, 5.676], [5.305, 0.336, 10.151], [1.522, 7.249, 11.744], [1.351, 2.427, 10.366], [5.036, 6.766, 9.819], [9.384, 10.019, 6.637], [2.674, 8.983, 6.19], [4.204, 9.258, 6.767], [2.622, 1.268, 6.66], [8.585, 3.684, 6.673], [8.774, 4.814, 7.854], [2.877, 6.382, 7.579], [2.326, 1.183, 9.869], [6.706, 0.15, 6.44], [2.934, 7.616, 5.308], [1.292, 8.655, 7.021], [6.837, 3.974, 15.618], [8.154, 0.487, 7.168], [1.854, 2.555, 6.081], [8.376, 8.93, 10.828], [3.238, 4.818, 9.575], [2.415, 1.21, 13.106], [5.501, 4.27, 10.846], [9.471, 7.399, 7.24], [5.941, 3.713, 12.312], [7.084, 4.106, 6.082], [2.433, 6.927, 17.767], [0.184, 3.14, 11.281], [6.579, 1.292, 10.566], [4.172, 7.156, 12.17], [10.009, 3.853, 5.827], [5.543, 4.683, 8.23], [2.822, 9.157, 12.961], [0.682, 4.7, 11.6], [8.168, 7.352, 10.852], [6.355, 5.085, 13.16], [5.696, 9.95, 19.556], [2.164, 1.002, 8.22], [5.296, 7.71, 11.142], [2.068, 5.464, 8.642], [7.334, 6.818, 15.445], [3.932, 1.247, 10.262], [7.346, 2.836, 12.291], [8.352, 6.4, 7.872], [6.032, 5.204, 6.756], [10.206, 9.215, 9.013], [9.382, 3.32, 24.047], [1.876, 10.181, 23.429], [10.26, 1.798, 21.964], [7.599, 4.423, 22.058], [8.258, 2.964, 19.645], [10.16, 8.398, 21.618], [3.319, 8.581, 23.877], [2.276, 5.202, 21.716], [6.703, 6.658, 20.403], [8.026, 1.071, 19.968], [9.96, 8.664, 25.692], [5.93, 3.596, 22.894], [1.907, 1.586, 25.354], [3.088, 1.544, 23.691], [3.47, 2.218, 14.419], [4.941, 5.663, 22.84], [2.762, 6.17, 15.946], [4.136, 3.363, 23.843], [8.693, 1.402, 23.843], [0.427, 10.337, 21.565], [0.576, 1.596, 18.333], [6.817, 4.737, 24.588], [5.952, 0.027, 22.872], [4.444, 0.368, 14.982], [9.773, 7.014, 23.806], [7.219, 7.728, 25.618], [5.944, 6.601, 24.667], [3.466, 4.591, 17.645], [9.887, 10.156, 23.552], [1.511, 3.536, 23.554], [1.988, 8.632, 25.507], [6.81, 2.122, 23.847], [0.652, 5.737, 16.015], [0.633, 6.907, 25.267], [1.73, 6.796, 23.568], [2.427, 1.816, 21.782], [5.121, 7.244, 21.53], [5.372, 3.739, 20.764], [1.899, 5.012, 25.576], [4.041, 2.249, 20.417], [1.231, 6.975, 19.95], [8.88, 5.816, 19.21], [0.48, 4.227, 14.306], [1.907, 9.887, 20.365], [8.726, 5.224, 23.808], [5.765, 9.316, 21.102], [1.013, 3.369, 21.579], [3.237, 8.079, 21.965], [0.718, 6.685, 21.863], [3.03, 5.157, 23.868], [0.519, 3.369, 25.248], [3.956, 6.735, 19.911], [8.389, 8.524, 24.214], [9.902, 1.404, 25.535], [2.686, 8.445, 19.246], [10.157, 5.024, 22.017], [9.086, 5.142, 14.033], [7.386, 10.318, 24.211], [2.53, 5.418, 19.396], [9.923, 5.195, 25.588], [5.734, 1.078, 19.71], [5.403, 8.372, 23.43], [7.47, 6.966, 23.186], [2.006, 1.301, 15.903], [3.948, 6.748, 24.929], [4.314, 0.005, 24.115], [4.68, 2.628, 16.21], [9.596, 10.371, 20.024], [7.271, 4.647, 20.071], [4.865, 1.608, 22.187], [2.453, 3.972, 14.75], [0.694, 10.254, 25.141], [5.06, 9.231, 15.193], [9.106, 0.75, 10.978], [1.843, 9.603, 17.707], [7.672, 0.753, 21.847], [1.966, 0.893, 17.671], [3.396, 1.463, 18.58], [9.084, 10.354, 16.737], [10.262, 0.884, 14.639], [4.478, 9.273, 18.81], [2.392, 3.464, 19.984], [6.572, 9.236, 16.328], [10.298, 2.95, 15.447], [8.4, 8.842, 16.241], [0.078, 2.697, 12.852], [4.777, 5.56, 15.684], [5.717, 8.755, 13.722], [0.676, 4.74, 18.504], [5.073, 4.213, 16.843], [8.883, 4.614, 16.865], [7.431, 5.296, 14.622], [7.215, 9.763, 18.986], [3.838, 8.084, 15.768], [9.967, 5.65, 17.588], [6.775, 7.218, 11.65], [9.271, 7.61, 17.364], [8.582, 8.054, 19.907], [6.16, 4.405, 18.224], [8.953, 8.858, 14.639], [2.333, 6.721, 14.088]]}, "structure_after_r2SCAN": {"cell_angstrom": [10.5, 10.5, 31.0], "elements": "O O Si Si Si O O O Si O O Si O O Si O Si O Si Si O O O O O Si O Si O O O O Si O Si Si O O Si O O O O Si O O O O O O Si O O Si O O O O O O Si O Si O Si Si O O O Si Si O O O O O O O Hf O O Hf O Hf O Hf Hf O Hf O Hf Hf O O Hf O O O Hf O O O O O O Hf O O Hf O O Hf O O Hf O Hf O Hf O Hf Hf Hf O Hf O Hf O O O Hf O O O O O O O O O Hf O O Hf Mo O O O Mo O O La O O O O Mo O O O O Mo O Mo O O Mo O O La O O O", "tags": "11100011100110011011101000011110000000100010011110101111001111101011100022111121112122111221121122212221122111211111211112212211121212112211111211111111111111111111111111111", "positions_angstrom": [[5.23, 9.325, 10.87], [0.417, 10.022, 12.913], [0.497, 6.19, 11.043], [5.177, 0.056, 7.047], [10.236, 8.836, 7.433], [8.065, 0.122, 8.746], [4.875, 2.865, 13.11], [1.9, 10.352, 10.736], [8.038, 1.968, 11.02], [1.141, 4.42, 7.826], [4.697, 5.555, 5.866], [2.734, 7.465, 12.767], [9.206, 3.068, 10.516], [2.021, 5.082, 5.462], [1.091, 3.98, 6.26], [9.47, 6.573, 11.419], [1.895, 10.261, 12.38], [6.965, 6.523, 7.01], [9.039, 9.996, 9.885], [4.847, 5.15, 9.626], [0.944, 6.273, 9.49], [5.476, 10.496, 8.61], [7.98, 6.786, 9.359], [4.266, 1.364, 6.648], [8.49, 2.088, 7.017], [3.159, 6.142, 5.992], [2.283, 10.496, 5.676], [5.314, 0.322, 10.153], [1.488, 7.185, 11.787], [1.37, 2.369, 10.361], [5.047, 6.764, 9.777], [9.384, 10.019, 6.637], [2.674, 8.983, 6.19], [4.204, 9.258, 6.767], [2.622, 1.268, 6.66], [8.585, 3.684, 6.673], [8.774, 4.814, 7.854], [2.877, 6.382, 7.579], [2.356, 1.148, 9.863], [6.706, 0.15, 6.44], [2.934, 7.616, 5.308], [1.292, 8.655, 7.021], [6.973, 3.793, 15.557], [8.154, 0.487, 7.168], [1.854, 2.555, 6.081], [8.38, 8.902, 10.827], [3.236, 4.817, 9.575], [2.496, 1.12, 13.057], [5.499, 4.267, 10.839], [9.471, 7.399, 7.24], [5.966, 3.693, 12.289], [7.084, 4.106, 6.082], [2.564, 6.746, 17.718], [0.198, 3.09, 11.253], [6.596, 1.264, 10.57], [4.157, 7.084, 12.099], [10.009, 3.853, 5.827], [5.543, 4.683, 8.23], [2.84, 9.065, 12.959], [0.687, 4.65, 11.545], [8.165, 7.324, 10.848], [6.397, 5.046, 13.152], [5.84, 9.773, 19.468], [2.164, 1.002, 8.22], [5.295, 7.687, 11.117], [2.068, 5.464, 8.642], [7.406, 6.64, 15.524], [3.956, 1.249, 10.254], [7.385, 2.844, 12.245], [8.352, 6.4, 7.872], [6.032, 5.204, 6.756], [10.206, 9.215, 9.013], [9.522, 3.139, 23.979], [2.016, 10.0, 23.36], [10.398, 1.621, 21.906], [7.742, 4.241, 21.994], [8.39, 2.796, 19.589], [10.276, 8.216, 21.561], [3.458, 8.4, 23.809], [2.4, 5.036, 21.628], [6.858, 6.484, 20.335], [8.161, 0.902, 19.893], [10.1, 8.483, 25.624], [6.069, 3.414, 22.83], [2.046, 1.405, 25.285], [3.227, 1.363, 23.622], [3.568, 2.079, 14.398], [5.081, 5.486, 22.773], [2.897, 6.012, 15.904], [4.276, 3.182, 23.775], [8.833, 1.22, 23.774], [0.55, 10.154, 21.507], [0.685, 1.41, 18.273], [6.957, 4.556, 24.52], [6.092, -0.146, 22.81], [4.549, 0.203, 14.916], [9.912, 6.833, 23.738], [7.359, 7.546, 25.55], [6.084, 6.42, 24.598], [3.585, 4.403, 17.598], [10.027, 9.974, 23.484], [1.651, 3.355, 23.486], [2.127, 8.451, 25.439], [6.947, 1.927, 23.762], [0.768, 5.545, 15.988], [0.773, 6.726, 25.199], [1.87, 6.615, 23.5], [2.56, 1.635, 21.714], [5.28, 7.077, 21.47], [5.519, 3.558, 20.692], [2.039, 4.83, 25.508], [4.184, 2.063, 20.354], [1.376, 6.816, 19.895], [9.048, 5.623, 19.187], [0.572, 4.115, 14.308], [2.037, 9.705, 20.313], [8.866, 5.043, 23.74], [5.888, 9.144, 21.016], [1.15, 3.181, 21.51], [3.383, 7.891, 21.904], [0.847, 6.504, 21.806], [3.17, 4.976, 23.8], [0.658, 3.188, 25.18], [4.12, 6.573, 19.846], [8.529, 8.343, 24.145], [10.042, 1.223, 25.467], [2.819, 8.279, 19.184], [10.305, 4.833, 21.964], [9.156, 5.012, 14.032], [7.526, 10.136, 24.143], [2.688, 5.256, 19.37], [10.063, 5.014, 25.52], [5.88, 0.901, 19.635], [5.543, 8.191, 23.362], [7.604, 6.793, 23.116], [2.119, 1.147, 15.849], [4.088, 6.566, 24.86], [4.454, -0.176, 24.047], [4.81, 2.451, 16.153], [9.733, 10.203, 19.959], [7.406, 4.473, 20.026], [5.0, 1.423, 22.118], [2.552, 3.83, 14.709], [0.834, 10.073, 25.073], [5.174, 9.07, 15.152], [9.114, 0.714, 10.989], [1.951, 9.426, 17.651], [7.815, 0.561, 21.768], [2.083, 0.718, 17.615], [3.523, 1.282, 18.511], [9.248, 10.091, 16.604], [10.284, 0.754, 14.589], [4.615, 9.108, 18.718], [2.578, 3.29, 19.936], [6.726, 9.097, 16.218], [10.435, 2.794, 15.415], [8.539, 8.574, 16.133], [0.098, 2.63, 12.812], [4.899, 5.391, 15.635], [5.763, 8.572, 13.661], [0.836, 4.529, 18.494], [5.181, 4.04, 16.802], [9.034, 4.335, 16.904], [7.499, 5.161, 14.609], [7.359, 9.585, 18.895], [3.951, 7.933, 15.744], [10.11, 5.41, 17.583], [6.768, 7.184, 11.624], [9.402, 7.376, 17.29], [8.747, 7.89, 19.805], [6.302, 4.225, 18.151], [9.094, 8.507, 14.536], [2.414, 6.597, 14.072]]}, "run_times": ["melt and quench of 2 cells with the learned potential PET-MAD, 64 runs (173 atoms): 2,351 to 5,609 s each on 4 vCPUs (AMD EPYC, Intel Xeon).", "r²SCAN relaxation, 127 runs (173 atoms): 161 to 933 s each on 16 vCPUs (AMD EPYC, Intel Xeon).", "HSE06 single point, 4 runs (173 atoms): 524 to 1,061 s each on 16 vCPUs (AMD EPYC, Intel Xeon)."]}